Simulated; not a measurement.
{"formula": "Cs2KGaP2", "space_group": "Ibam", "property": "effective masses", "method": {"name": "r²SCAN+rVV10 without spin–orbit coupling or phonons, as the bare bands' conductivity masses, averaged over each edge's carriers at 300 K", "program": "The DFT code and BoltzTraP2 26.3.1", "known_error": "In our tests against HSE06 with spin–orbit coupling, r²SCAN's mean masses were 8% off for the electrons of 12 semiconductors and 13% off for the holes of nine, which were mostly too light."}, "notes": ["A carrier's mass is the harmonic mean over directions.", "The distance to the next band is the least at one k-point, among the states within 0.1 eV of the edge.", "Coordinates of k are in the reciprocal axes of the conventional cell.", "The remaining notes are on the crystal's structure and ground state.", "The gap in r²SCAN+rVV10 is typically 20 to 30% too narrow, by our tests."], "structure": {"cell": {"a": 7.425, "b": 15.434, "c": 6.613}, "sites": [["Cs", "8j", 0.2425, 0.3249, 0], ["K", "4a", 0, 0, 0.25], ["Ga", "4b", 0.5, 0, 0.25], ["P", "8j", 0.1762, 0.5824, 0]], "relaxed_in": "r²SCAN+rVV10", "starting_structure": "a calculated one from the Alexandria database"}, "values": {"electron_mass_mₑ": 0.24, "electron_masses_by_direction_mₑ": {"along a": 0.2, "along c": 0.27, "along b": 0.28}, "electron_density_of_states_mass_mₑ": 0.24, "effective_density_of_conduction_states_at_300_K_per_cm3": 2.9e+18, "conduction_bottom_at": "Γ", "distance_to_the_next_conduction_band_eV": 0.14, "hole_mass_mₑ": 1.3, "hole_masses_by_direction_mₑ": {"along c": 0.88, "along a": 1.2, "along b": 2.7}, "hole_density_of_states_mass_mₑ": 2.8, "effective_density_of_valence_states_at_300_K_per_cm3": 1.2e+20, "valence_top_at": "near k = (0, 0.5, 0)", "distance_to_the_next_valence_band_eV": 0.06}, "ground_state": {"method": "r²SCAN+rVV10", "program": "dft", "energy_above_hull_meV_per_atom": 5, "magnetic_order": "none"}, "run_times": {"this_property": ["r²SCAN+rVV10 single point with band energies, 6 runs (12 atoms, 32 k-points): from 4 s (bands at 32 k-points) to 40 s (bands at 247 k-points) on 16 vCPUs, summing to 81 s.", "r²SCAN+rVV10 single point with band energies (12 atoms, 32 k-points, bands at 1 k-point): 10 s on 4 vCPUs (Intel Xeon).", "BoltzTraP2, band interpolation and Boltzmann transport (12 atoms, 6 bands, 702 irreducible k-points): 20 s on 4 vCPUs (Intel Xeon).", "Together these used 24 vCPU-minutes."]}}